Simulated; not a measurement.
{"formula": "K2TiHF7", "space_group": "P2_1/m", "property": "lattice thermal conductivity", "of": {"temperature_K": 300}, "method": {"name": "the phonons' Boltzmann equation by relaxation times, with three-phonon and isotope scattering, and wave-like tunnelling between branches, on forces from r²SCAN", "program": "The DFT code and phono3py 4.13, with our own scripts for the force constants", "known_error": "In our tests near 300 K, some in PBEsol, crystals that were too anharmonic for this method or had imaginary modes came out at 0.3 to 4 times the measured value."}, "notes": ["The crystal is taken as perfectly ordered, and any mixing of its elements on one kind of site, as in a solid solution, would usually lower the conductivity, and greatly if their masses differ widely.", "Hydrogen's zero-point motion is large, and its effect on the force constants is left out. An element's sites are numbered in the order in which the structure lists them.", "Wavevectors q are in the reciprocal axes of the conventional cell.", "The remaining notes are on the crystal's structure and ground state.", "The gap of a halide in r²SCAN is typically 25 to 35% too narrow, by our tests."], "caution": "Some of these results are doubtful; see the notes after them.", "structure": {"cell": {"a": 6.247, "b": 5.897, "c": 8.795, "beta": 99.77}, "sites": [["K", "2e", 0.1785, 0.25, 0.166], ["K", "2e", 0.7658, 0.25, 0.5098], ["Ti", "2e", 0.3046, 0.25, 0.7137], ["H", "2e", 0.656, 0.25, 0.957], ["F", "2e", 0.2138, 0.25, 0.4993], ["F", "2e", 0.4091, 0.25, 0.93], ["F", "2e", 0.8097, 0.25, 0.9565], ["F", "4f", 0.0989, 0.027, 0.727], ["F", "4f", 0.4908, 0.5267, 0.312]], "relaxed_in": "r²SCAN", "starting_structure": "a calculated one from the Materials Project"}, "values": {"conductivity_W_per_m_K": null}, "ground_state": {"method": "r²SCAN", "program": "dft", "energy_above_hull_meV_per_atom": 0, "magnetic_order": "none"}, "notes_on_the_results": {"notes": ["The conductivity isn't settled, since the fitted force constants give imaginary phonons, among them one of 8i cm⁻¹ at q = (0, 0, 1/6) (in the Brillouin zone of P2_1/m), moving the atoms mostly along b, with 67% of its kinetic energy on F (28% on F3 and 14% on F4), 21% on K (12% on K1) and 11% on Ti, which may be the fit's error or a real instability.", "With the imaginary modes simply left out, phono3py gives 0.56 W/(m K) at 300 K, as a mean over directions, with principal values from 0.46 to 0.75. That is by relaxation times and tunnelling, and without four-phonon scattering. It may be far off, and counts as no value. In our test in DFT, five real crystals with modes of up to 110i cm⁻¹ came out at 0.3 to 1.9 times their measured conductivities.", "Its harmonic spectrum, by frozen waves, leaves it unsettled whether any mode is imaginary. The lowest came out at 6i cm⁻¹ at q = (0, 1/8, 0)."]}, "run_times": {"this_property": ["Drawing of randomly displaced supercells: 3 s on 4 vCPUs (AMD EPYC).", "r²SCAN single point, 62 runs: from 8 s (88 atoms, 4 k-points) to 24 s (110 atoms, 6 k-points) on 16 vCPUs (AMD EPYC), summing to 14 min.", "r²SCAN single point, 12 runs: from 17 s to 26 s (both of those: 66 atoms, 4 k-points) on 4 vCPUs (AMD EPYC), summing to 4.2 min.", "r²SCAN DFPT permittivity and Born charges with their ground state (22 atoms, 36 k-points, further k-points of its own for the field's response): 14 s on 16 vCPUs (AMD EPYC).", "phono3py, harmonic phonons, after a fit of force constants to given forces (22 atoms, 315 q-points): 2.6 min on 16 vCPUs (AMD EPYC).", "phono3py, phonon Boltzmann transport by relaxation times with three-phonon scattering, after a fit of force constants to given forces (22 atoms, 315 q-points): 7.3 min on 16 vCPUs (AMD EPYC).", "Together these used 6.6 vCPU-hours."]}}